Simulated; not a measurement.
{"formula": "K3AlTe3", "space_group": "P2_1/c", "property": "refractive index and optical absorption", "method": {"name": "r²SCAN+rVV10 by independent particles, moved to HSE06's gap, without excitons, local fields, phonons or spin–orbit coupling", "program": "dft", "known_error": "In our tests on 54 crystals with direct gaps over 1.2 eV, it missed the refractive index measured below the gap by 3% on average, while Abbe numbers were about a quarter too high, and absorption near the edge was often only half the measured."}, "notes": ["If p, d or f levels of Te form a band edge, spin–orbit coupling mixes them, which can brighten a weak or forbidden transition, though not one that parity forbids.", "The onsets share the error of HSE06's gap. In our tests on 150 semiconductors to which it gave 1 to 4 eV, HSE06 missed the measured gap by 0.3 eV on average, and was up to about 1 eV too narrow in ionic ones.", "Coordinates of k are in the reciprocal axes of the conventional cell.", "The remaining notes are on the crystal's structure and ground state.", "The gap in r²SCAN+rVV10 is typically 20 to 30% too narrow, by our tests."], "caution": "Some of these results are doubtful; see the notes after them.", "structure": {"cell": {"a": 8.586, "b": 13.561, "c": 11.178, "beta": 127.41}, "sites": [["K", "4e", 0.1342, 0.1161, 0.4762], ["K", "4e", 0.1623, 0.0937, 0.8965], ["K", "4e", 0.3761, 0.6855, 0.5849], ["Al", "4e", 0.4357, 0.0639, 0.3369], ["Te", "4e", 0.1416, 0.1857, 0.1838], ["Te", "4e", 0.3366, 0.6133, 0.87], ["Te", "4e", 0.3661, 0.5574, 0.2677]], "relaxed_in": "r²SCAN+rVV10", "starting_structure": "a calculated one from the Materials Project"}, "values": {"refractive_index_at_long_wavelengths": 2.14, "electronic_permittivity": 4.57, "refractive_index_at_589_nm": 2.27, "refractive_index_at_589_nm_by_polarisation": {"along b": 2.25, "at 53° from a": 2.25, "at 16° from c": 2.3}, "birefringence_at_long_wavelengths": 0.042, "birefringence_at_589_nm": 0.055, "abbe_number": 12, "onset_of_direct_absorption_at_1_per_μm_eV": 3.33, "onset_above_band_gap_eV": 0.36, "onset_of_direct_absorption_at_10_per_μm_eV": 3.72, "direct_absorption_at_589_nm_per_μm": 0, "efficiency_of_an_ideal_solar_cell_0.5_μm_thick_by_direct_absorption_percent": 2.0}, "ground_state": {"method": "r²SCAN+rVV10", "program": "dft", "energy_above_hull_meV_per_atom": 0, "magnetic_order": "none"}, "notes_on_the_results": {"notes": ["Every transition is moved up by 0.40 eV, which makes the least direct gap 3.12 eV, as in HSE06. The band gap in HSE06 is 2.98 eV, and without phonons nothing is absorbed between the two.", "The transition across r²SCAN+rVV10's least direct gap, at a point near k = (0.29, 0, −0.24), is forbidden or nearly so: its Kane energy 2|p|²/m is under 0.01 eV. The first transition at that point whose mean Kane energy is 1 eV or more lies 0.81 eV higher.", "The polarisations' onsets lie close together: their spread, from where one reaches 1 per μm to where all do, is 0.01 eV.", "Up to 10 eV, the mean ε₂, smoothed by 0.1 eV, has a peak of 9.7 at 5.8 eV.", "Sunlight (AM1.5G) offers 2.0 mA/cm² above the band gap of 2.98 eV, of which a film 500 nm thick on a mirror, with no reflection at its front, absorbs 0.8 by direct transitions. With only the radiative loss of a perfect absorber with that gap, a film's efficiency would be 2.0%.", "Spin–orbit coupling, which is left out, narrows the least direct gap by 0.17 eV, and may move the onsets by as much."]}, "run_times": {"this_property": ["HSE06 single point with band energies (28 atoms, 6 k-points, bands at 8 k-points): 34 s on 32 vCPUs (AMD EPYC).", "r²SCAN+rVV10 single point with independent-particle optics (28 atoms, 20 k-points, 330 bands, k·p interpolation between the k-points): 88 s on 16 vCPUs (AMD EPYC).", "r²SCAN+rVV10 single point with independent-particle optics (28 atoms, 20 k-points, 1 k-point for the optics, 69 empty bands): 43 s on 16 vCPUs (AMD EPYC).", "Together these used 53 vCPU-minutes."]}}